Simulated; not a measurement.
{"formula": "AcSbOS2", "space_group": "P4/nmm", "property": "Bader charges", "method": {"name": "r²SCAN+rVV10, with Bader's analysis of the density", "program": "our DFT code", "known_error": "In our tests on over 100 crystals, our DFT code's and VASP's mean charges of an element differed by 0.01 e in the median, and by about 0.3 e at most, in perchlorates, where our DFT code's match a calculation with all the electrons."}, "notes": ["Sites are numbered by element in the order of the structure's list, and are given only where an element's atoms differ by 0.05 e or more.", "A Bader charge is not an oxidation state: in a salt it's usually smaller, and in an alloy it also counts how the atoms share the space.", "Our own script averages the atoms' charges, and gives any maximum of the density on a bond between two like atoms of a non-metal or metalloid to those atoms.", "The values leave out spin–orbit coupling."], "caution": "The crystal's structure or ground state is in some doubt; see the notes after the results.", "values": {"mean_charges_e": {"Ac": 2.19, "Sb": 1.24, "O": -1.42, "S": -1.01}, "charges_of_unlike_sites_e": {"S1": -0.91, "S2": -1.11}, "mean_basin_volumes_Å3": {"Ac": 21.9, "Sb": 22.9, "O": 13.2, "S": 28.4}}, "structure": {"origin_choice": 2, "cell": {"a": 4.066, "c": 13.899}, "sites": [["Ac", "2c", 0.25, 0.25, 0.0972], ["Sb", "2c", 0.25, 0.25, 0.6279], ["O", "2a", 0.75, 0.25, 0], ["S", "2c", 0.25, 0.25, 0.383], ["S", "2c", 0.25, 0.25, 0.7988]], "relaxed_in": "r²SCAN+rVV10", "starting_structure": "a calculated one from the Alexandria database"}, "ground_state": {"method": "r²SCAN+rVV10", "program": "our DFT code", "energy_above_hull_meV_per_atom": 16, "magnetic_order": "none"}, "notes_on_the_results": {"notes": ["The remaining notes are on the crystal's structure and ground state.", "In r²SCAN+rVV10, a gap as narrow as this crystal's is often half the real one, or less."]}, "run_times": {"this_property": ["Our DFT code, r²SCAN+rVV10 single point with Bader charges (10 atoms, 243 k-points): 46 s on 4 vCPUs (Intel Xeon)."]}}